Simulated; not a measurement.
{"material": "HfO2 with Si on 6.25% of the cation sites, as a (001) film at -2% biaxial strain", "series": ["Fluorite oxides with 2 Si on cation sites, in a cell of 32 formula units, as a (001) film at -2% strain: the host changes", "HfO2 with 2 Si on cation sites, in a cell of 32 formula units, as a (001) film: the strain changes", "HfO2 with 2 X on cation sites, in a cell of 32 formula units, as a (001) film at -2% strain: the element X changes", "HfO2 with n Si on cation sites, in a cell of 32 formula units, as a (001) film at -2% strain: the number n changes"], "method": "Plane-wave PAW DFT in our DFT code, with static nuclei, in a neutral periodic cell of 32 formula units, Hf30Si2O64. Structures were searched with the learned potential PET-MAD, which also proposed the steps, and relaxed on r²SCAN+rVV10's forces at the k-point (¼, ¼, ¼). Values in r²SCAN, PBEsol and LDA are each relaxed again in that functional, on its own lattice, and HSE06's are single points on the r²SCAN+rVV10 structures. Energies, gaps and charges are taken on four k-points that include Γ, after a search for lower electronic states, which also tries spin in the main method, and in the others if the gap is narrow. A gap is between the last filled and the first empty level there, a defect's included. The smooth cutoff is centred at 570 eV, or 510 eV in HSE06. The film is a bulk cell with no surfaces, whose plane is held at this strain from the same composition's stress-free polar phase (positive is tensile). It can stretch and shear out of that plane. The polar phase's long axis is a, its polar and spacer layers alternate along b, and its polar axis is c. Space groups are those of the pure oxides. Each phase was tested for a plateau by relaxing its atoms further, towards 0.001 eV/Å, and then its cell if they moved, and any fall of over 0.5 meV per formula unit was kept. The cations are in one fixed quasi-random arrangement. Coordinations are Hoppe's effective ones, with their weighted bond lengths. The search for the tetragonal phase leans against forms in which Hf and Zr lose their eighth bond, and of two searches for a sevenfold phase, one that keeps it whole is preferred to one that half collapses. Each rival phase is clamped to the same plane, in the lowest of the orientations that fit it best. The polar phase has the film's named orientation, and is listed again in its own lowest one, which is the fair match for its rivals. Lattices are in the first one's axes. The orientations that are tried follow the pure phase's shape and symmetry, so with dopants or vacancies an untried one can lie lower. The other methods keep the main one's orientations, which needn't be their lowest, as the functionals differ in how far they favour a denser one. A phase that wasn't found may last in an orientation that fits less well. Two cells' levels are lined up by the mean electrostatic potential at their O atoms. There is no vibrational, surface or interface energy.", "known_errors": ["The checks against measurements give mean differences, for r²SCAN+rVV10 unless another method is named. Our marks were set beforehand. A value's is in brackets, and changes between compositions or stresses have to be within 50% of their size, with 80% going the right way.", "The polar phase's lattice constants, against measured ones of HfO2 with Ce, Y or Zr and of ZrO2: 0.6% off on 16 values (mark 1%). This met our marks.", "The HSE06 gap, against a film of Hf0.5Zr0.5O2: 6% too high on 1 value (mark 10%). This met our marks.", "The tetragonal phase's energy over the monoclinic's at 0 K, against the heats of that change in hot HfO2 and ZrO2: 28% too high on 2 values (mark 30%); the change is 98% off. This missed our marks.", "Whether the dopants with which one lab found a high remanent polarisation (Y, La, Sr, Ba, Nd, Sm and Er) favour polar over monoclinic HfO2, at 6.25%, more than those with a low one (Al, Ga, In, Mg, Co and Ni): 42 of 42 pairs go the right way. This met our marks. The order within either group wasn't tested.", "Which way HfO2's phases move with more Y, Sr, Ba, Mg or Ce, against experiment: 5 of 6 go the right way. This met our marks. The wrong one is Mg's.", "Other dopants weren't checked, nor the effects of vacancies or strain.", "VASP's r²SCAN+rVV10 differs by 6% on 23 energies (of 36 meV per formula unit on average).", "In undoped crystals, on 33 energies (of 47 meV per formula unit on average), the differences from the RPA are 6% for r²SCAN+rVV10, 33% for r²SCAN, 13% for PBEsol, 35% for LDA and 50% for HSE06.", "A doped cell's stress-free phases are searched twice, the second time harder. So a lower form may remain.", "Another quasi-random arrangement of the dopants changed 84 energies between phases by 24% on average, and 28 meV per formula unit at most."], "doubts": ["Some of these results are doubtful; see the notes after them."], "lowest_of_these": {"r²SCAN+rVV10": "monoclinic", "r²SCAN": "monoclinic", "PBEsol": "monoclinic", "LDA": "monoclinic"}, "phases": {"polar orthorhombic (Pca2₁)": {"search": "PET-MAD relaxed 25 starts, of which 25 kept this phase, and r²SCAN+rVV10 refined 3.", "r²SCAN+rVV10": {"a_b_c_A": [5.165, 4.888, 5.084], "angles_deg": [91.2, 89.6, 90.0], "volume_per_cation_site_A3": 32.08, "by_element": {"Si": {"coordination": 5.0, "bond_A": 1.777, "bader_charge_e": 3.29}, "Hf": {"coordination": 6.6, "bond_A": 2.11, "bader_charge_e": 2.73}, "O": {"coordination": 3.1, "bond_A": 2.07, "bader_charge_e": -1.38}}, "mean_anion_shifts_from_fluorite_A": {"tetragonal_along_a": 0.36, "polar_along_c": 0.254, "antipolar_along_c": 0.308}, "mean_stress_in_the_plane_GPa": -8.5, "rms_shift_from_the_pure_phase_A": 0.17}, "r²SCAN": {"a_b_c_A": [5.192, 4.897, 5.096], "angles_deg": [91.2, 89.5, 90.0]}, "PBEsol": {"a_b_c_A": [5.159, 4.888, 5.084], "angles_deg": [91.2, 89.7, 90.0]}, "LDA": {"a_b_c_A": [5.103, 4.849, 5.043], "angles_deg": [91.3, 89.8, 90.0]}, "gap_eV": {"r²SCAN+rVV10": 4.8, "r²SCAN": 4.84, "PBEsol": 4.2, "LDA": 4.16}}, "monoclinic (P2₁/c)": {"search": "PET-MAD relaxed 20 starts, of which 20 kept this phase, and r²SCAN+rVV10 refined 4.", "r²SCAN+rVV10": {"a_b_c_A": [5.165, 4.888, 5.312], "angles_deg": [97.7, 90.0, 90.0], "volume_per_cation_site_A3": 33.22, "by_element": {"Si": {"coordination": 5.4, "bond_A": 1.813, "bader_charge_e": 3.29}, "Hf": {"coordination": 6.5, "bond_A": 2.106, "bader_charge_e": 2.71}, "O": {"coordination": 3.2, "bond_A": 2.075, "bader_charge_e": -1.38}}, "mean_stress_in_the_plane_GPa": -5.3}, "r²SCAN": {"a_b_c_A": [5.192, 4.897, 5.347], "angles_deg": [97.9, 90.0, 90.0]}, "PBEsol": {"a_b_c_A": [5.159, 4.888, 5.316], "angles_deg": [97.9, 90.0, 90.0]}, "LDA": {"a_b_c_A": [5.103, 4.849, 5.268], "angles_deg": [97.9, 90.0, 90.0]}, "gap_eV": {"r²SCAN+rVV10": 4.31, "r²SCAN": 4.41, "PBEsol": 3.71, "LDA": 3.64}}, "antipolar orthorhombic (Pbca)": {"search": "PET-MAD relaxed 18 starts, of which 18 kept this phase, and r²SCAN+rVV10 refined 3.", "r²SCAN+rVV10": {"a_b_c_A": [5.165, 4.888, 5.082], "angles_deg": [90.0, 90.3, 90.0], "volume_per_cation_site_A3": 32.07, "by_element": {"Si": {"coordination": 4.7, "bond_A": 1.76, "bader_charge_e": 3.28}, "Hf": {"coordination": 6.8, "bond_A": 2.121, "bader_charge_e": 2.73}, "O": {"coordination": 3.2, "bond_A": 2.079, "bader_charge_e": -1.38}}, "mean_stress_in_the_plane_GPa": -4.7}, "r²SCAN": {"a_b_c_A": [5.192, 4.897, 5.093], "angles_deg": [90.0, 90.3, 90.0]}, "PBEsol": {"a_b_c_A": [5.159, 4.888, 5.081], "angles_deg": [90.0, 90.3, 90.0]}, "LDA": {"a_b_c_A": [5.103, 4.849, 5.04], "angles_deg": [90.0, 90.2, 90.0]}, "gap_eV": {"r²SCAN+rVV10": 4.44, "r²SCAN": 4.44, "PBEsol": 3.84, "LDA": 3.82}}, "tetragonal (P4₂/nmc)": {"search": "PET-MAD relaxed 26 starts, of which 26 kept this phase, and r²SCAN+rVV10 refined 3.", "r²SCAN+rVV10": {"a_b_c_A": [5.165, 4.888, 5.232], "angles_deg": [85.7, 88.4, 90.0], "volume_per_cation_site_A3": 32.91, "by_element": {"Si": {"coordination": 4.0, "bond_A": 1.663, "bader_charge_e": 3.31}, "Hf": {"coordination": 6.4, "bond_A": 2.115, "bader_charge_e": 2.73}, "O": {"coordination": 3.0, "bond_A": 2.06, "bader_charge_e": -1.38}}, "mean_stress_in_the_plane_GPa": -2.5, "rms_shift_from_the_pure_phase_A": 0.32, "share_of_Hf_and_Zr_with_eight_bonds_of_those_that_vacancies_allow": 0.33}, "r²SCAN": {"a_b_c_A": [5.192, 4.897, 5.256], "angles_deg": [85.4, 88.0, 90.0]}, "PBEsol": {"a_b_c_A": [5.159, 4.888, 5.233], "angles_deg": [85.4, 88.2, 90.0]}, "LDA": {"a_b_c_A": [5.103, 4.849, 5.171], "angles_deg": [85.7, 88.8, 90.0]}, "gap_eV": {"r²SCAN+rVV10": 4.94, "r²SCAN": 4.94, "PBEsol": 4.36, "LDA": 4.33}}, "non-polar orthorhombic (Pbcn)": {"search": "PET-MAD relaxed 17 starts, of which 17 kept this phase, and r²SCAN+rVV10 refined 1.", "r²SCAN+rVV10": {"a_b_c_A": [5.165, 4.888, 5.604], "angles_deg": [90.0, 90.4, 90.0], "volume_per_cation_site_A3": 35.37, "by_element": {"Si": {"coordination": 5.8, "bond_A": 1.829, "bader_charge_e": 3.31}, "Hf": {"coordination": 5.8, "bond_A": 2.082, "bader_charge_e": 2.74}, "O": {"coordination": 2.8, "bond_A": 2.053, "bader_charge_e": -1.39}}, "mean_stress_in_the_plane_GPa": 1.6}, "r²SCAN": {"a_b_c_A": [5.192, 4.897, 5.638], "angles_deg": [90.0, 90.2, 90.0]}, "PBEsol": {"a_b_c_A": [5.159, 4.888, 5.614], "angles_deg": [90.0, 90.4, 90.0]}, "gap_eV": {"r²SCAN+rVV10": 5.05, "r²SCAN": 4.94, "PBEsol": 4.43}}, "best-oriented polar": {"search": "PET-MAD relaxed 25 starts, of which 25 kept this phase, and r²SCAN+rVV10 refined 3.", "r²SCAN+rVV10": {"a_b_c_A": [5.165, 4.888, 5.084], "angles_deg": [91.2, 89.6, 90.0], "volume_per_cation_site_A3": 32.08, "by_element": {"Si": {"coordination": 5.0, "bond_A": 1.777, "bader_charge_e": 3.29}, "Hf": {"coordination": 6.6, "bond_A": 2.11, "bader_charge_e": 2.73}, "O": {"coordination": 3.1, "bond_A": 2.07, "bader_charge_e": -1.38}}, "mean_anion_shifts_from_fluorite_A": {"tetragonal_along_a": 0.36, "polar_along_c": 0.254, "antipolar_along_c": 0.308}, "mean_stress_in_the_plane_GPa": -8.5}, "r²SCAN": {"a_b_c_A": [5.192, 4.897, 5.096], "angles_deg": [91.2, 89.5, 90.0]}, "PBEsol": {"a_b_c_A": [5.159, 4.888, 5.084], "angles_deg": [91.2, 89.7, 90.0]}, "LDA": {"a_b_c_A": [5.103, 4.849, 5.043], "angles_deg": [91.3, 89.8, 90.0]}, "gap_eV": {"r²SCAN+rVV10": 4.8, "r²SCAN": 4.84, "PBEsol": 4.2, "LDA": 4.16}}}, "r²SCAN+rVV10_structure_of_the_polar_phase": {"cell_A": [[10.329, 0.0, 0.0], [0.0, 9.776, 0.0], [0.068, -0.21, 10.165]], "fractional_positions": {"Si": "0.0322 0.9951 0.0129; 0.2220 0.4783 0.2931", "Hf": "0.0179 0.0093 0.4970; 0.9893 0.2371 0.2409; 0.9791 0.2379 0.7561; 0.0223 0.5199 0.9982; 0.0086 0.5051 0.5009; 0.9904 0.7404 0.2464; 0.9830 0.7480 0.7480; 0.2355 0.0120 0.2451; 0.2262 0.0053 0.7627; 0.2675 0.2609 0.0150; 0.2686 0.2297 0.5074; 0.2290 0.5129 0.7400; 0.2687 0.7376 0.9990; 0.2624 0.7349 0.4890; 0.5098 0.0123 0.0016; 0.5155 0.0062 0.4968; 0.4900 0.2495 0.2564; 0.4785 0.2442 0.7518; 0.5220 0.5183 0.9915; 0.5181 0.5068 0.4962; 0.4832 0.7365 0.2432; 0.4780 0.7403 0.7413; 0.7356 0.0087 0.2422; 0.7251 0.0119 0.7457; 0.7659 0.2442 0.9978; 0.7688 0.2377 0.4956; 0.7369 0.5104 0.2449; 0.7343 0.5133 0.7469; 0.7703 0.7532 0.9991; 0.7654 0.7423 0.4975", "O": "0.1383 0.1476 0.1230; 0.1218 0.1469 0.3766; 0.1321 0.1457 0.6345; 0.0787 0.1147 0.8873; 0.0884 0.4196 0.1976; 0.1886 0.4056 0.4382; 0.0617 0.4120 0.6795; 0.1820 0.4107 0.9219; 0.1260 0.6621 0.1141; 0.1227 0.6213 0.3602; 0.1260 0.6486 0.6150; 0.1198 0.6513 0.8666; 0.0615 0.9207 0.1702; 0.1795 0.9011 0.4142; 0.0648 0.9114 0.6738; 0.1776 0.9162 0.9505; 0.3866 0.1207 0.1315; 0.3699 0.0957 0.3772; 0.3799 0.0973 0.6303; 0.3478 0.1192 0.8827; 0.3151 0.3623 0.2059; 0.4370 0.3297 0.4418; 0.3137 0.3386 0.6825; 0.4348 0.3447 0.9385; 0.3936 0.6173 0.1073; 0.3526 0.5840 0.3529; 0.3767 0.6012 0.6113; 0.3694 0.6020 0.8632; 0.3216 0.8458 0.1750; 0.4331 0.8269 0.4302; 0.3068 0.8356 0.6773; 0.4249 0.8511 0.9142; 0.6384 0.1467 0.1245; 0.6202 0.1440 0.3720; 0.6277 0.1498 0.6218; 0.5994 0.1442 0.8757; 0.5709 0.4121 0.1740; 0.6841 0.4073 0.4241; 0.5632 0.4159 0.6823; 0.6889 0.4144 0.9231; 0.6406 0.6484 0.1202; 0.6156 0.6432 0.3696; 0.6304 0.6454 0.6187; 0.6192 0.6568 0.8692; 0.5664 0.9094 0.1761; 0.6857 0.9115 0.4252; 0.5618 0.9087 0.6720; 0.6814 0.9173 0.9310; 0.9027 0.0951 0.0952; 0.8741 0.0998 0.3607; 0.8794 0.1008 0.6152; 0.8384 0.1308 0.8532; 0.8253 0.3343 0.1812; 0.9367 0.3333 0.4258; 0.8173 0.3440 0.6706; 0.9363 0.3468 0.9350; 0.8852 0.6003 0.1257; 0.8680 0.6026 0.3742; 0.8800 0.6069 0.6243; 0.8715 0.6166 0.8761; 0.8198 0.8354 0.1836; 0.9382 0.8343 0.4326; 0.8128 0.8393 0.6823; 0.9402 0.8691 0.9368"}}, "notes_on_the_results": {"doubts": ["The cell that is listed as tetragonal is so only on average. It has distorted with the cell's own period, and only 33% of the Hf and Zr that could have eight bonds keep them. An undistorted tetragonal phase would lie higher.", "In LDA, the Pbcn phase relaxed to a structure nearer to the monoclinic phase. It ended 0.21 Å rms from the pure monoclinic phase, with 0 atoms over 0.7 Å from its sites, and 33% of the way to the Pbcn phase."]}, "run_times": ["one phase's search with PET-MAD, and its r²SCAN+rVV10 relaxations in our DFT code, 5 runs (96 atoms): 229 to 544 s each on 4 vCPUs (AMD EPYC).", "one phase's search with PET-MAD, and its r²SCAN+rVV10 relaxations in our DFT code, 5 runs (96 atoms): 185 to 500 s each on 8 vCPUs (AMD EPYC).", "tighter r²SCAN+rVV10 relaxations of the phases in our DFT code, 7 runs (96 atoms): 76 to 216 s each on 8 vCPUs (AMD EPYC, AMD EPYC 9755, Intel Xeon).", "one phase's r²SCAN+rVV10 relaxations in our DFT code as a clamped film, with starts and steps from PET-MAD, 6 runs (96 atoms): 223 to 828 s each on 8 vCPUs (AMD EPYC, Intel Xeon).", "r²SCAN+rVV10 single points in our DFT code, with a search for lower electronic states and Bader charges (96 atoms): 5,635 s on 8 vCPUs (Intel Xeon).", "the phases, bands and saddle relaxed again in r²SCAN, in our DFT code, with steps from PET-MAD (96 atoms): 2,907 s on 8 vCPUs (Intel Xeon).", "tighter r²SCAN relaxations of the phases in our DFT code (96 atoms): 594 s on 8 vCPUs (Intel Xeon).", "r²SCAN single points in our DFT code, with a search for lower electronic states (96 atoms): 996 s on 8 vCPUs (Intel Xeon).", "the phases, bands and saddle relaxed again in PBEsol, in our DFT code, with steps from PET-MAD (96 atoms): 2,035 s on 8 vCPUs (Intel Xeon).", "tighter PBEsol relaxations of the phases in our DFT code (96 atoms): 342 s on 8 vCPUs (Intel Xeon).", "PBEsol single points in our DFT code, with a search for lower electronic states (96 atoms): 243 s on 8 vCPUs (AMD EPYC).", "the phases, bands and saddle relaxed again in LDA, in our DFT code, with steps from PET-MAD (96 atoms): 2,359 s on 8 vCPUs (Intel Xeon).", "tighter LDA relaxations of the phases in our DFT code (96 atoms): 342 s on 8 vCPUs (Intel Xeon).", "LDA single points in our DFT code, with a search for lower electronic states (96 atoms): 381 s on 8 vCPUs (Intel Xeon).", "HSE06 single points in our DFT code, with a search for lower electronic states (96 atoms): 3,084 s on 16 vCPUs (AMD EPYC)."]}